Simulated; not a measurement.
{"formula": "Au3GeBi", "space_group": "Imma", "property": "orbital make-up of the electronic states", "method": {"name": "r²SCAN, with Löwdin's projections of the states", "program": "our DFT code", "known_error": "In our tests on 61 crystals, our DFT code and VASP agreed within 0.05 eV on a centre and 1 point on a share nine times in ten, but another choice of orbitals often changes a share by 10 to 60% of itself, and typically moves a centre by 0.1 eV, or by 0.3 for an early metal's d and 0.7 for a metal's p."}, "notes": ["Our DFT code projects the states on free atoms' orbitals, made orthogonal by Löwdin's method, and our own script averages over energy, so counts and shares are approximate.", "A shell's centre is the mean energy of the middle 80% of its filled states, over all its element's atoms, and its marks are the means around their 10% and 90% points. Its count includes its share of the bonds, so a formally empty shell has one too.", "Energies are from the Fermi level, and states are counted down to −12 eV, or −17 for Ge 4s, Ge 4p, Bi 6s and Bi 6p. A shell may have gaps between its marks, so its centre is a mean and needn't be a level. Weight in a distant band can pull a mark far out, and the centre too.", "Densities of states are of both spins, and are converged to about 5%, except beside narrow peaks and in dips. Those at the Fermi level are averaged over about 0.1 eV, so beside a steep edge they take in its tail.", "The rest of the states lies in shells that aren't named, such as most elements' outer s, or in no orbital, as between the atoms. Most metals' empty p shells aren't projected on, so their neighbours' counts and shares take in part of that weight.", "These states are calculated without spin–orbit coupling, which would split Au 5d and Bi 6p."], "values": {"filled_shells": {"Au 5d": {"electrons_per_atom": 9.7, "centre_eV": -4.7, "lower_mark_eV": -6.2, "upper_mark_eV": -3.0}, "Ge 4s": {"electrons_per_atom": 1.6, "centre_eV": -8.83, "lower_mark_eV": -10.7, "upper_mark_eV": -2.2}, "Ge 4p": {"electrons_per_atom": 2.9, "centre_eV": -3.68, "lower_mark_eV": -6.9, "upper_mark_eV": -0.6}, "Bi 6s": {"electrons_per_atom": 1.9, "centre_eV": -11.03, "lower_mark_eV": -12.7, "upper_mark_eV": -4.9}, "Bi 6p": {"electrons_per_atom": 3.0, "centre_eV": -3.33, "lower_mark_eV": -7.0, "upper_mark_eV": -0.8}}, "states_at_the_fermi_level_per_eV_per_atom": 0.32, "mean_states_per_eV_per_atom_in_ranges_from_the_fermi_level": {"−1.5 to 0 eV": 0.41, "−0.3 to 0 eV": 0.31, "0 to 0.3 eV": 0.33, "0 to 1.5 eV": 0.36}, "shares_at_the_fermi_level_percent": {"Ge 4p": 28, "Bi 6p": 22, "Au 5d": 17, "Ge 4s": 5, "Bi 6s": 1, "the rest": 26}, "states_at_the_fermi_level_per_eV_per_atom_of_its_element": {"Au 5d": 0.091, "Ge 4s": 0.08, "Ge 4p": 0.44, "Bi 6s": 0.015, "Bi 6p": 0.35}}, "structure": {"cell": {"a": 4.282, "b": 4.386, "c": 23.242}, "sites": [["Au", "4e", 0, 0.25, 0.0403], ["Au", "4e", 0, 0.25, 0.2925], ["Au", "4e", 0, 0.25, 0.7961], ["Ge", "4e", 0, 0.25, 0.1477], ["Bi", "4e", 0, 0.25, 0.5559]], "relaxed_in": "r²SCAN", "starting_structure": "a calculated one from the Alexandria database"}, "ground_state": {"method": "r²SCAN", "program": "our DFT code", "energy_above_hull_meV_per_atom": 77, "magnetic_order": "none"}, "notes_on_the_results": {"notes": ["Within 1.5 eV of the Fermi level the density of states, per eV and atom and averaged over about 0.1 eV, is highest (0.54) at −1.35 eV. Within 1.5 eV of the Fermi level it is lowest (0.30) at −0.25 eV."]}, "run_times": {"this_property": ["Our DFT code, r²SCAN single point with density of states (10 atoms, 9×9×9 k-mesh, 16×16×16 k-mesh for the density of states): 60 s on 16 vCPUs (AMD EPYC)."]}}